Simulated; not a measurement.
{"formula": "Li2Mn2As2H", "space_group": "I4/mmm", "property": "plasma frequency and Fermi velocity", "method": {"name": "r²SCAN", "program": "The DFT code and BoltzTraP2 26.3.1", "known_error": "In our tests on 28 metals, its plasma frequencies missed the measured ones by 13% in the median and were mostly too high, most of all in the magnets Fe and FeSn, at 1.7 and 2.6 times the measured."}, "notes": ["BoltzTraP2 interpolated the bands from 363 irreducible k-points. The sums over the Fermi surface are at 300 K, without spin–orbit coupling. The plasma frequency is Drude's, unscreened. All electrons are taken to have one mean free path λ, which isn't calculated. Correlations that make electrons heavier are left out.", "These are the figures of the magnetic order that is given, and can change much with that order.", "The remaining notes are on the crystal's structure and ground state.", "r²SCAN can give a metal moments that are too large, or that the real one lacks, and can choose the wrong order."], "values": {"plasma_frequency_eV": 3.36, "rms_fermi_velocity_1e5_m_per_s": 4.87, "resistivity_times_mean_free_path_1e-16_ohm_m2": 23.4, "lowest_plasma_frequency_eV": 2.31, "highest_plasma_frequency_eV": 3.78, "resistivity_times_mean_free_path_along_best_axis_1e-16_ohm_m2": 19.6, "resistivity_times_mean_free_path_along_worst_axis_1e-16_ohm_m2": 37.7}, "structure": {"cell": {"a": 3.897, "c": 13.417}, "sites": [["Li", "4e", 0, 0, 0.1754], ["Mn", "4c", 0, 0.5, 0], ["As", "4e", 0, 0, 0.3732], ["H", "2a", 0, 0, 0]], "relaxed_in": "r²SCAN", "starting_structure": "a calculated one from the Alexandria database"}, "ground_state": {"method": "r²SCAN", "program": "dft", "energy_above_hull_meV_per_atom": 62, "magnetic_order": "antiferromagnetic"}, "notes_on_the_results": {"notes": ["The plasma frequency is 3.78 eV in the ab plane and 2.31 along c, with a root mean square of 3.36. On their own k-mesh, these sums have 0.27 states per eV and atom at the Fermi level.", "The resistivity times λ is 19.6 × 10⁻¹⁶ Ω m² in the ab plane and 37.7 along c, with a harmonic mean of 23.4."]}, "run_times": {"this_property": ["r²SCAN single point with band energies, 3 runs (7 atoms, 1,024 k-points, spin-polarised): from 7 s (bands at 147 k-points) to 18 s (bands at 320 k-points) on 16 vCPUs, summing to 33 s.", "BoltzTraP2, band interpolation and Boltzmann transport, 2 runs (7 atoms, 8 bands): 13 s (147 irreducible k-points) and 14 s (363 irreducible k-points) on 4 vCPUs (AMD EPYC).", "Together these used 11 vCPU-minutes."]}}